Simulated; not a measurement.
{"formula": "SnN2Se2", "space_group": "C2/m", "property": "spin–orbit splittings at the band edges", "method": {"name": "r²SCAN with spin–orbit coupling", "program": "dft", "known_error": "In our tests on 11 semiconductors with no atom heavier than tellurium, r²SCAN's split-off energies were typically 5% under the measured ones (in Carrier and Wei, arXiv:cond-mat/0403409), while its gaps are usually too narrow, and its spin splittings have had only one test against measurement (Sakano et al., arXiv:1205.3005)."}, "notes": ["The bands, and so the gap, were made self-consistent with spin–orbit coupling, with no atom moved.", "The crystal has an inversion, which with time reversal keeps every level twofold, so no band's spins are split.", "Coordinates of k are in the reciprocal axes of the conventional cell."], "caution": "The crystal's structure or ground state is in some doubt; see the notes after the results.", "structure": {"cell": {"a": 6.612, "b": 3.814, "c": 9.873, "beta": 97.88}, "sites": [["Sn", "2a", 0, 0, 0], ["N", "4i", 0.0544, 0, 0.463], ["Se", "4i", 0.3662, 0, 0.1611]], "relaxed_in": "r²SCAN+rVV10", "starting_structure": "a calculated one from the Alexandria database"}, "values": {"r²SCAN_gap_without_the_coupling_eV": 1.08, "r²SCAN_gap_with_the_coupling_eV": 1.05, "valence_top_at": "zone-boundary point k = (0, 0, 0.5)", "conduction_bottom_at": "zone-boundary point k = (0.5, 0.5, 0)", "valence_spin_splitting_meV": 0, "valence_spin_splitting_coefficient_α_eV_Å": 0, "conduction_spin_splitting_meV": 0, "conduction_spin_splitting_coefficient_α_eV_Å": 0}, "ground_state": {"method": "r²SCAN+rVV10", "program": "dft", "energy_above_hull_meV_per_atom": 16, "magnetic_order": "none"}, "notes_on_the_results": {"notes": ["Without the coupling, neither edge is a threefold level that lies clear of the other bands, so no split-off energy is given.", "The remaining notes are on the crystal's structure and ground state.", "At its size, the gap in r²SCAN+rVV10 is typically 20 to 40% too narrow, by our tests, and can be under half the real one."]}, "run_times": {"this_property": ["r²SCAN single point, 2 runs (5 atoms): 6 s (72 k-points) and 9 s (300 k-points) on 4 vCPUs (AMD EPYC).", "r²SCAN single point with band energies, 3 runs (5 atoms, 72 k-points): from 7 s (bands at 37 k-points) to 11 s (bands at 166 k-points) on 4 vCPUs (AMD EPYC), summing to 26 s.", "r²SCAN+SOC single point with band energies (5 atoms, 72 k-points, with a search for the band edges over many further k-points): 6 s on 16 vCPUs (AMD EPYC).", "Together these used 4.3 vCPU-minutes."]}}